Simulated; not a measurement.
{"formula": "CdCr2S4", "space_group": "Fd-3m", "property": "relaxed structure and ground state", "method": {"name": "vdW-DF-cx", "program": "VASP 6.6.1", "in_general": "The crystal is relaxed with density functional theory in VASP, a plane-wave PAW code, using vdW-DF-cx, a nonlocal van der Waals functional, with spin. DFT starts from a learned potential's guess (PET-MAD or PET-OMat) where that lies near the starting structure, and from the starting structure too where the guess goes far. A few collinear magnetic orders are tried wherever a moment survives, and the relaxation keeps the starting symmetry unless such an order lowers it. All this is at 0 K, for perfectly ordered crystals, without zero-point energy, spin–orbit coupling or a Hubbard U. VASP gives the energies, forces and stresses, and our own optimiser moves the atoms and the cell, with the stress corrected for the finite cutoff.", "caveats": ["This functional's exchange is a GGA's, which makes a magnetic insulator's gap far too narrow, or closes it. In our test rev-vdW-DF2 gave NiCl₂ 1.0 eV, where HSE06 gave 4.2."]}, "notes": ["This functional's exchange is a GGA's, which makes a magnetic insulator's gap far too narrow, or closes it. In our test rev-vdW-DF2 gave NiCl₂ 1.0 eV, where HSE06 gave 4.2."], "values": {"volume_Å3_per_atom": 18.93, "density_g_per_cm3": 4.32, "formation_energy_eV_per_atom": -0.733, "band_gap_eV": 0.34, "least_direct_gap_eV": 0.71, "magnetic_order": "ferromagnetic", "net_spin_moment_μB_per_formula_unit": 6.0, "largest_atomic_spin_moment_μB": 2.71}, "structure": {"origin_choice": 2, "cell": {"a": 10.196}, "sites": [["Cd", "8a", 0.125, 0.125, 0.125], ["Cr", "16d", 0.5, 0.5, 0.5], ["S", "32e", 0.2656, 0.2656, 0.2656]], "relaxed_in": "vdW-DF-cx", "starting_structure": "a measured one from the Crystallography Open Database", "before_relaxation": {"space_group": "Fd-3m", "origin_choice": 2, "cell": {"a": 10.217}, "sites": [["Cd", "8a", 0.125, 0.125, 0.125], ["Cr", "16d", 0.5, 0.5, 0.5], ["S", "32e", 0.2643, 0.2643, 0.2643]]}}, "measured": ["Measured at an unlisted temperature: a = 10.217 Å (Physik (Berlin) 180, 244, 1992; COD 1541138). The relaxed volume is 0.6% smaller. In the measured cell, the relaxed fractional coordinates put every atom within 0.03 Å of its measured place."], "notes_on_the_results": {"notes": ["Relaxed CdCr₂S₄: space group Fd-3m, 14 atoms in the primitive cell, 18.93 Å³ per atom, 4.32 g/cm³", "Neighbours: Cd has 4 S at 2.48 Å [CdS₄ tetrahedron]. Cr has 6 S at 2.40 Å [CrS₆ octahedron, angles 82 to 98°]. S has 3 Cr at 2.40 Å and 1 Cd at 2.48 Å. The shortest Cr–Cr distance is 3.60 Å.", "Formation energy: −0.733 eV per atom, from hcp Cd (space group P6_3/mmc), antiferromagnetic bcc Cr (space group Im-3m) and orthorhombic S₈ (space group Fddd).", "Magnetism: ferromagnetic, with a net moment of 6.00 μB per formula unit (μ₀M = 0.528 T). The moments within atomic spheres, whose radii are about 0.4 of each atom's shortest bond and so grow with it, are Cr 2.71, S −0.06 μB.", "This is the lowest state found from six collinear starts. On the structure relaxed from parallel spins, rougher runs with fewer k-points give the states these energies in meV per Cr, by the share of Cr–Cr pairs that are opposed: parallel, 0; 1/4 at 3.60 Å and half at 6.24 Å, +8.6; 1/3 at 3.60 Å and 2/3 at 6.24 Å, +10.3; 2/3 at 3.60 Å and 1/3 at 6.24 Å, +37. With each relaxed and with the full k-points, the best other state lies 6.4 meV per Cr higher. The gap depends on that small lead: on the k-points of the final runs in vdW-DF-cx, the opposed order at +6.4 meV per Cr has a gap about 0.7 eV wider than this one's. The list leaves out further states, from +51 up.", "Band gap (vdW-DF-cx): 0.34 eV, from the top of the valence bands at a point near k = (0.61, 0.61, 0) in the majority spin to the bottom of the conduction bands at Γ in the other. The least direct gap within one spin is 0.71 eV, at Γ. Here k is in the reciprocal axes of the conventional cell."]}, "run_times": {"this_calculation": ["VASP, vdW-DF-cx single point, 6 runs (14 atoms): from 29 s (3×3×3 k-mesh, light settings) to 1.9 min (4×4×4 k-mesh, spin-polarised) on 16 vCPUs, summing to 6.4 min.", "VASP, vdW-DF-cx single point, 4 runs (28 atoms, 32 k-points, spin-polarised): from 3.1 min to 4.5 min (both of those: light settings) on 32 vCPUs, summing to 15 min.", "The learned potential PET-OMat, finite-difference Hessian to precondition DFT's relaxation, 2 runs: 9 s (14 atoms) and 13 s (28 atoms) on 4 vCPUs.", "VASP, vdW-DF-cx relaxation (14 atoms, 4×4×4 k-mesh, spin-polarised, 3 steps): 4.5 min on 16 vCPUs (AMD EPYC).", "VASP, vdW-DF-cx relaxation (28 atoms, 16 k-points, spin-polarised, 4 steps): 8.8 min on 32 vCPUs (Intel Xeon).", "VASP, vdW-DF-cx single point with band energies (14 atoms, 4×4×4 k-mesh, bands at 43 k-points, spin-polarised): 6.4 min on 16 vCPUs (AMD EPYC).", "Together these used 18 vCPU-hours."]}}